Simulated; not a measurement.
{"formula": "C24H12Cl4N4O2S8", "space_group": "P-1", "property": "electric field gradients and quadrupole couplings", "method": {"name": "r²SCAN+rVV10", "program": "dft", "known_error": "In our tests on 74 crystals, 83 quadrupole couplings of various elements lay typically 10% from the measured ones, and within 25% four times in five, though small ones can be far off."}, "notes": ["The gradients are for atoms at rest. Vzz is the tensor's principal value of largest size. A coupling is the size of eQVzz/h, for the isotope's tabulated quadrupole moment Q (Stone, IAEA, INDC(NDS)-0833, 2021). A site's number counts its element's sites in the structure's order.", "Our tests had no ²H, and no ¹⁴N in a molecule. Where water or a CH₃, NH₃ or NH₄ group turns, a measured coupling is an average, and can be far smaller."], "caution": "Some of these results are doubtful; see the notes after them.", "values": {"sites": {"C1": {"Vzz_1e21_V_per_m2": -1.13, "asymmetry": 0.87}, "C2": {"Vzz_1e21_V_per_m2": -1.69, "asymmetry": 0.4}, "C3": {"Vzz_1e21_V_per_m2": -1.98, "asymmetry": 0.45}, "C4": {"Vzz_1e21_V_per_m2": -2.31, "asymmetry": 0.23}, "C5": {"Vzz_1e21_V_per_m2": -2.41, "asymmetry": 0.19}, "C6": {"Vzz_1e21_V_per_m2": -2.2, "asymmetry": 0.36}, "C7": {"Vzz_1e21_V_per_m2": 2.26, "asymmetry": 0.34}, "C8": {"Vzz_1e21_V_per_m2": 2.05, "asymmetry": 0.1}, "C9": {"Vzz_1e21_V_per_m2": -2.71, "asymmetry": 0.04}, "C10": {"Vzz_1e21_V_per_m2": 3.25, "asymmetry": 0.59}, "C11": {"Vzz_1e21_V_per_m2": 3.13, "asymmetry": 0.63}, "C12": {"Vzz_1e21_V_per_m2": 1.98, "asymmetry": 0.12}, "H1": {"Vzz_1e21_V_per_m2": 2.55, "asymmetry": 0.17, "isotope": "2H", "quadrupole_coupling_size_MHz": 0.176, "highest_NQR_line_MHz": 0.14}, "H2": {"Vzz_1e21_V_per_m2": 2.66, "asymmetry": 0.1, "isotope": "2H", "quadrupole_coupling_size_MHz": 0.184, "highest_NQR_line_MHz": 0.143}, "H3": {"Vzz_1e21_V_per_m2": 2.93, "asymmetry": 0.09, "isotope": "2H", "quadrupole_coupling_size_MHz": 0.202, "highest_NQR_line_MHz": 0.156}, "H4": {"Vzz_1e21_V_per_m2": 2.9, "asymmetry": 0.08, "isotope": "2H", "quadrupole_coupling_size_MHz": 0.2, "highest_NQR_line_MHz": 0.154}, "H5": {"Vzz_1e21_V_per_m2": 3.0, "asymmetry": 0.09, "isotope": "2H", "quadrupole_coupling_size_MHz": 0.207, "highest_NQR_line_MHz": 0.16}, "H6": {"Vzz_1e21_V_per_m2": 2.68, "asymmetry": 0.09, "isotope": "2H", "quadrupole_coupling_size_MHz": 0.186, "highest_NQR_line_MHz": 0.143}, "O": {"Vzz_1e21_V_per_m2": -14.3, "asymmetry": 0.52, "isotope": "17O", "quadrupole_coupling_size_MHz": 8.84, "highest_NQR_line_MHz": 2.53}, "N1": {"Vzz_1e21_V_per_m2": -7.58, "asymmetry": 0.08, "isotope": "14N", "quadrupole_coupling_size_MHz": 3.75, "highest_NQR_line_MHz": 2.88}, "N2": {"Vzz_1e21_V_per_m2": -3.78, "asymmetry": 0.78, "isotope": "14N", "quadrupole_coupling_size_MHz": 1.87, "highest_NQR_line_MHz": 1.76}, "S1": {"Vzz_1e21_V_per_m2": 19.1, "asymmetry": 0.94, "isotope": "33S", "quadrupole_coupling_size_MHz": 32.0, "highest_NQR_line_MHz": 18.2}, "S2": {"Vzz_1e21_V_per_m2": 18.7, "asymmetry": 0.79, "isotope": "33S", "quadrupole_coupling_size_MHz": 31.4, "highest_NQR_line_MHz": 17.2}, "S3": {"Vzz_1e21_V_per_m2": 18.9, "asymmetry": 0.85, "isotope": "33S", "quadrupole_coupling_size_MHz": 31.7, "highest_NQR_line_MHz": 17.7}, "S4": {"Vzz_1e21_V_per_m2": 18.9, "asymmetry": 0.8, "isotope": "33S", "quadrupole_coupling_size_MHz": 31.7, "highest_NQR_line_MHz": 17.5}, "Cl1": {"Vzz_1e21_V_per_m2": 35.9, "asymmetry": 0.17, "Vzz_axis": "towards a neighbouring C", "isotope": "35Cl", "quadrupole_coupling_size_MHz": 71.0, "highest_NQR_line_MHz": 35.7}, "Cl2": {"Vzz_1e21_V_per_m2": 36.1, "asymmetry": 0.15, "Vzz_axis": "towards a neighbouring C", "isotope": "35Cl", "quadrupole_coupling_size_MHz": 71.3, "highest_NQR_line_MHz": 35.8}}}, "structure": {"cell": {"a": 3.66, "b": 12.116, "c": 15.585, "alpha": 94.49, "beta": 95.04, "gamma": 98.54}, "sites": [["C", "2i", 0.0239, 0.1149, 0.2844], ["C", "2i", 0.0905, 0.0374, 0.6549], ["C", "2i", 0.1364, 0.1909, 0.222], ["C", "2i", 0.1569, 0.9521, 0.5974], ["C", "2i", 0.1857, 0.3043, 0.23], ["C", "2i", 0.3069, 0.6978, 0.1478], ["C", "2i", 0.3335, 0.5752, 0.5573], ["C", "2i", 0.3508, 0.2508, 0.0779], ["C", "2i", 0.3646, 0.8102, 0.1542], ["C", "2i", 0.4015, 0.466, 0.5796], ["C", "2i", 0.4493, 0.6057, 0.475], ["C", "2i", 0.4683, 0.2508, 0.9966], ["H", "2i", 0.1198, 0.7764, 0.6132], ["H", "2i", 0.1321, 0.355, 0.2867], ["H", "2i", 0.1193, 0.126, 0.6471], ["H", "2i", 0.2088, 0.6475, 0.198], ["H", "2i", 0.2493, 0.9517, 0.5337], ["H", "2i", 0.3127, 0.8658, 0.2083], ["O", "2i", 0.1802, 0.6379, 0.606], ["N", "2i", 0.0212, 0.0049, 0.2715], ["N", "2i", 0.083, 0.8558, 0.6367], ["S", "2i", 0.2175, 0.1262, 0.1229], ["S", "2i", 0.3274, 0.3719, 0.1431], ["S", "2i", 0.3894, 0.6281, 0.0519], ["S", "2i", 0.4834, 0.1264, 0.9343], ["Cl", "2i", 0.2919, 0.4316, 0.6804], ["Cl", "2i", 0.3929, 0.7381, 0.4496]], "relaxed_in": "r²SCAN+rVV10", "starting_structure": "a measured one from the Crystallography Open Database"}, "ground_state": {"method": "r²SCAN+rVV10", "program": "dft", "energy_above_hull_meV_per_atom": 344, "magnetic_order": "none"}, "notes_on_the_results": {"notes": ["By Löwdin's projections, Cl1's p orbital along the axis of Vzz holds 1.27 electrons, and the two across it 1.93 each on average; Cl2's p orbital along the axis of Vzz holds 1.27 electrons, and the two across it 1.93 each on average. These counts move charge from anions to cations, so they compare only between sites with like neighbours, and to about 0.03 electron. In our tests such counts followed large changes of a gradient, but not always those of about 10%.", "At C1, C2, C3, C4, C5, C6, C7, C8, C9, C10, C11, C12, H1, H2, H3, H4, H5, H6, O, N1, N2, S1, S2, S3 and S4, a coarser mesh of k-points may change the gradient by up to a quarter, or by 0.04 × 10²¹ V/m² where it is small.", "Where the asymmetry is near 1, Vzz's sign and axis say little.", "The remaining notes are on the crystal's structure and ground state.", "Its volume ends 5% smaller than in the measured structure from which it began. The calculation leaves out thermal and zero-point expansion.", "The ground state's Fermi level lies about 0.6 eV below a gap of about 1.1 eV, with 2 holes between them for every 54 atoms."]}, "run_times": {"this_property": ["r²SCAN+rVV10 single point with electric field gradients, 2 runs (54 atoms): 24 s (96 k-points) and 46 s (168 k-points) on 16 vCPUs (AMD EPYC).", "r²SCAN+rVV10 single point (54 atoms, 144 k-points): 2.2 min on 16 vCPUs (Intel Xeon).", "Together these used 53 vCPU-minutes."]}}